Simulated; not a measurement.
{"series": "Wet etching by water, with 3 further water molecules: SiF with three bridges to a siloxane cage", "what_changes": "the cage", "about": "These values are gathered from the members' own records, and the series may have further members that aren't given here. A pair of members is compared in the methods that have both. The methods disagree on it if two put it in opposite orders, each by more than any stated margin, and it's otherwise too close to tell if one is within that margin. Signs are counted likewise. A percentage is null where the mean size is within the margin. Agreement between methods doesn't show that they're right.", "quantities": [{"quantity": "the free-energy barrier at 25 °C, in kJ/mol, as the largest rise from the separate reactants, their complex or an intermediate", "methods_and_checks": ["Each cluster is a free molecule, whose name gives the bond that breaks after a dash, or as atoms 1 and 2 of its SMILES, and one step's rate isn't a film's etch rate. The functionals' values are def2-TZVPD single points by PySCF 2.15.1, in SMD water unless another continuum is named, on B3LYP-D4's structures, which a learned potential proposed, and with B3LYP-D4's vibrations. Any CCSD(T) is Psi4 1.11's DLPNO, with MP2's correction to the basis limit and ωB97M-V's solvation. The separate reactants are the cluster alone, and the etchant with its waters, each at 1 mol/L but for water, which is pure. Every method's barrier is along the path whose top is the lowest found by ωB97M-V, though it may start from a minimum beside that path, and every method's highest free energy is on that same path, which needn't be the lowest by the other methods. These calculations missed their check against measurements. ωB97M-V's barriers are 13 kJ/mol (17%) off on average for molecules in water, and order 49 of 53 clearly different pairs rightly, but its differences are about as far off as the measured ones are large. Against films' etch rates it's 27 kJ/mol (30%) off for Si, Ge and their compounds, and 44 (54%) too low for metals' oxides. It orders only 24 of 35 clear pairs of films rightly, and wrongly makes nitride faster than silica in dilute HF, and Ge slower than Si in H₂O₂."], "members": [{"member": "SiF–O at a corner of the cage Si₄O₆, whose other corners bear H", "note": "Associative.", "ωB97M-V": 29.5, "PBE0-D3(BJ)": 32.6, "r²SCAN-D4": 28.6, "LC-ωPBE-D3(BJ)": 32.1, "ωB97M-V in C-PCM": 35.3}, {"member": "SiF–O at a corner of the prism Si₆O₉, on the edge between its two triangles, whose other corners bear H", "note": "Associative.", "ωB97M-V": 60.0, "PBE0-D3(BJ)": 62.5, "r²SCAN-D4": 56.7, "LC-ωPBE-D3(BJ)": 59.8, "ωB97M-V in C-PCM": 65.9}, {"member": "SiF–O at a corner of the cube Si₈O₁₂, whose other corners bear H", "note": "Associative.", "ωB97M-V": 65.2, "PBE0-D3(BJ)": 67.5, "r²SCAN-D4": 58.6, "LC-ωPBE-D3(BJ)": 63.2, "ωB97M-V in C-PCM": 70.4}], "agreement": {"margin": 4.0, "all methods": {"on_each_member's_sign": {"agree": 3, "disagree": 0}, "on_each_pair's_order": {"agree": 2, "disagree": 0, "too_close_to_tell": 1}}, "PBE0-D3(BJ) against ωB97M-V": {"on_each_member's_sign": {"agree": 3, "disagree": 0}, "on_each_pair's_order": {"agree": 3, "disagree": 0}, "mean_difference": 2.63, "mean_absolute_difference_as_percent_of_the_mean_size": 5.1, "mean_absolute_difference_in_changes_between_members_as_percent_of_their_mean_size": 2.2}, "r²SCAN-D4 against ωB97M-V": {"on_each_member's_sign": {"agree": 3, "disagree": 0}, "on_each_pair's_order": {"agree": 2, "disagree": 0, "too_close_to_tell": 1}, "mean_difference": -3.6, "mean_absolute_difference_as_percent_of_the_mean_size": 7.0, "mean_absolute_difference_in_changes_between_members_as_percent_of_their_mean_size": 16.0}, "LC-ωPBE-D3(BJ) against ωB97M-V": {"on_each_member's_sign": {"agree": 3, "disagree": 0}, "on_each_pair's_order": {"agree": 2, "disagree": 0, "too_close_to_tell": 1}, "mean_difference": 0.133, "mean_absolute_difference_as_percent_of_the_mean_size": 3.1, "mean_absolute_difference_in_changes_between_members_as_percent_of_their_mean_size": 12.9}, "ωB97M-V in C-PCM against ωB97M-V": {"on_each_member's_sign": {"agree": 3, "disagree": 0}, "on_each_pair's_order": {"agree": 3, "disagree": 0}, "mean_difference": 5.63, "mean_absolute_difference_as_percent_of_the_mean_size": 10.9, "mean_absolute_difference_in_changes_between_members_as_percent_of_their_mean_size": 2.0}}}, {"quantity": "the path's highest free energy above the separate reactants at 25 °C, in kJ/mol", "methods_and_checks": ["Each cluster is a free molecule, whose name gives the bond that breaks after a dash, or as atoms 1 and 2 of its SMILES, and one step's rate isn't a film's etch rate. The functionals' values are def2-TZVPD single points by PySCF 2.15.1, in SMD water unless another continuum is named, on B3LYP-D4's structures, which a learned potential proposed, and with B3LYP-D4's vibrations. Any CCSD(T) is Psi4 1.11's DLPNO, with MP2's correction to the basis limit and ωB97M-V's solvation. The separate reactants are the cluster alone, and the etchant with its waters, each at 1 mol/L but for water, which is pure. Every method's barrier is along the path whose top is the lowest found by ωB97M-V, though it may start from a minimum beside that path, and every method's highest free energy is on that same path, which needn't be the lowest by the other methods. These calculations missed their check against measurements. ωB97M-V's barriers are 13 kJ/mol (17%) off on average for molecules in water, and order 49 of 53 clearly different pairs rightly, but its differences are about as far off as the measured ones are large. Against films' etch rates it's 27 kJ/mol (30%) off for Si, Ge and their compounds, and 44 (54%) too low for metals' oxides. It orders only 24 of 35 clear pairs of films rightly, and wrongly makes nitride faster than silica in dilute HF, and Ge slower than Si in H₂O₂."], "members": [{"member": "SiF–O at a corner of the cage Si₄O₆, whose other corners bear H", "ωB97M-V": 29.5, "PBE0-D3(BJ)": 32.6, "r²SCAN-D4": 28.6, "LC-ωPBE-D3(BJ)": 32.1, "ωB97M-V in C-PCM": 35.3}, {"member": "SiF–O at a corner of the prism Si₆O₉, on the edge between its two triangles, whose other corners bear H", "ωB97M-V": 60.0, "PBE0-D3(BJ)": 62.5, "r²SCAN-D4": 56.7, "LC-ωPBE-D3(BJ)": 59.8, "ωB97M-V in C-PCM": 65.9}, {"member": "SiF–O at a corner of the cube Si₈O₁₂, whose other corners bear H", "ωB97M-V": 65.2, "PBE0-D3(BJ)": 67.5, "r²SCAN-D4": 58.6, "LC-ωPBE-D3(BJ)": 63.2, "ωB97M-V in C-PCM": 70.4}], "agreement": {"margin": 4.0, "all methods": {"on_each_member's_sign": {"agree": 3, "disagree": 0}, "on_each_pair's_order": {"agree": 2, "disagree": 0, "too_close_to_tell": 1}}, "PBE0-D3(BJ) against ωB97M-V": {"on_each_member's_sign": {"agree": 3, "disagree": 0}, "on_each_pair's_order": {"agree": 3, "disagree": 0}, "mean_difference": 2.63, "mean_absolute_difference_as_percent_of_the_mean_size": 5.1, "mean_absolute_difference_in_changes_between_members_as_percent_of_their_mean_size": 2.2}, "r²SCAN-D4 against ωB97M-V": {"on_each_member's_sign": {"agree": 3, "disagree": 0}, "on_each_pair's_order": {"agree": 2, "disagree": 0, "too_close_to_tell": 1}, "mean_difference": -3.6, "mean_absolute_difference_as_percent_of_the_mean_size": 7.0, "mean_absolute_difference_in_changes_between_members_as_percent_of_their_mean_size": 16.0}, "LC-ωPBE-D3(BJ) against ωB97M-V": {"on_each_member's_sign": {"agree": 3, "disagree": 0}, "on_each_pair's_order": {"agree": 2, "disagree": 0, "too_close_to_tell": 1}, "mean_difference": 0.133, "mean_absolute_difference_as_percent_of_the_mean_size": 3.1, "mean_absolute_difference_in_changes_between_members_as_percent_of_their_mean_size": 12.9}, "ωB97M-V in C-PCM against ωB97M-V": {"on_each_member's_sign": {"agree": 3, "disagree": 0}, "on_each_pair's_order": {"agree": 3, "disagree": 0}, "mean_difference": 5.63, "mean_absolute_difference_as_percent_of_the_mean_size": 10.9, "mean_absolute_difference_in_changes_between_members_as_percent_of_their_mean_size": 2.0}}}, {"quantity": "the free energy of the whole reaction with the neutral reagent, between separate molecules with no explicit water at 25 °C, in kJ/mol", "methods_and_checks": ["Each cluster is a free molecule, whose name gives the bond that breaks after a dash, or as atoms 1 and 2 of its SMILES, and one step's rate isn't a film's etch rate. The functionals' values are def2-TZVPD single points by PySCF 2.15.1, in SMD water unless another continuum is named, on B3LYP-D4's structures, which a learned potential proposed, and with B3LYP-D4's vibrations. Any CCSD(T) is Psi4 1.11's DLPNO, with MP2's correction to the basis limit and ωB97M-V's solvation. The separate reactants are the cluster alone, and the etchant with its waters, each at 1 mol/L but for water, which is pure.", "Against eight measured equilibria, ωB97M-V's net reactions are 28 kJ/mol (109%) too favourable for the four in which HF replaces a borate's OH, and 6 (47%) off on average for the rest."], "members": [{"member": "SiF–O at a corner of the cage Si₄O₆, whose other corners bear H", "ωB97M-V": -59.5, "PBE0-D3(BJ)": -63.2, "r²SCAN-D4": -66.3, "LC-ωPBE-D3(BJ)": -59.0, "CCSD(T)": -62.3, "ωB97M-V in C-PCM": -60.2}, {"member": "SiF–O at a corner of the prism Si₆O₉, on the edge between its two triangles, whose other corners bear H", "ωB97M-V": 9.4, "PBE0-D3(BJ)": 5.7, "r²SCAN-D4": 3.6, "LC-ωPBE-D3(BJ)": 12.7, "CCSD(T)": 9.4, "ωB97M-V in C-PCM": 10.0}, {"member": "SiF–O at a corner of the cube Si₈O₁₂, whose other corners bear H", "ωB97M-V": 19.6, "PBE0-D3(BJ)": 16.9, "r²SCAN-D4": 14.4, "LC-ωPBE-D3(BJ)": 21.7, "ωB97M-V in C-PCM": 18.5}], "agreement": {"margin": 4.0, "all methods": {"on_each_member's_sign": {"agree": 2, "disagree": 0, "too_close_to_tell": 1}, "on_each_pair's_order": {"agree": 3, "disagree": 0}}, "PBE0-D3(BJ) against ωB97M-V": {"on_each_member's_sign": {"agree": 3, "disagree": 0}, "on_each_pair's_order": {"agree": 3, "disagree": 0}, "mean_difference": -3.37, "mean_absolute_difference_as_percent_of_the_mean_size": 11.4, "mean_absolute_difference_in_changes_between_members_as_percent_of_their_mean_size": 1.3}, "r²SCAN-D4 against ωB97M-V": {"on_each_member's_sign": {"agree": 2, "disagree": 0, "too_close_to_tell": 1}, "on_each_pair's_order": {"agree": 3, "disagree": 0}, "mean_difference": -5.93, "mean_absolute_difference_as_percent_of_the_mean_size": 20.1, "mean_absolute_difference_in_changes_between_members_as_percent_of_their_mean_size": 2.0}, "LC-ωPBE-D3(BJ) against ωB97M-V": {"on_each_member's_sign": {"agree": 3, "disagree": 0}, "on_each_pair's_order": {"agree": 3, "disagree": 0}, "mean_difference": 1.97, "mean_absolute_difference_as_percent_of_the_mean_size": 6.7, "mean_absolute_difference_in_changes_between_members_as_percent_of_their_mean_size": 3.5}, "ωB97M-V in C-PCM against ωB97M-V": {"on_each_member's_sign": {"agree": 3, "disagree": 0}, "on_each_pair's_order": {"agree": 3, "disagree": 0}, "mean_difference": -0.4, "mean_absolute_difference_as_percent_of_the_mean_size": 2.7, "mean_absolute_difference_in_changes_between_members_as_percent_of_their_mean_size": 2.1}, "CCSD(T) against ωB97M-V": {"on_each_member's_sign": {"agree": 2, "disagree": 0}, "on_each_pair's_order": {"agree": 1, "disagree": 0}, "mean_difference": -1.4, "mean_absolute_difference_as_percent_of_the_mean_size": 4.1, "mean_absolute_difference_in_changes_between_members_as_percent_of_their_mean_size": 4.1}}}]}